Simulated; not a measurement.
{"property": "capture of carriers at a defect's level", "host": "wurtzite AlN", "formula": "AlN", "space_group": "P6_3mc", "defect": "Be on a site of Al next to C on a site of N", "symbol": "Be_Al–C_N", "level": "(+2/+1)", "method": "Every value is calculated by DFT, and not measured, in our plane-wave PAW DFT code. Each is under its method's name: the screened hybrid HSE06; DD-r²SCAN, which is r²SCAN with a share of 1/ε∞ = 0.236 of unscreened exact exchange; the middle-range hybrid HISS; or plain r²SCAN, whose gap is too narrow. The cell has 160 sites, on r²SCAN's lattice, with one mean-value k-point and smooth cutoffs centred on 480 eV (HSE06 and HISS) and 510 eV (DD-r²SCAN and r²SCAN). Each charge's start came from a search of many sites, shapes and spins in r²SCAN and HSE06, on an earlier build. HSE06 relaxed those starts. To find two states that a downhill path joins, one charge's structure is then given the other charge and relaxed. Each method relaxed both states at those spins, and followed each along the line through the minima, with closed shells kept unpolarised. Lower electronic states were searched for at both minima's structures, and not at the other points. The points take a looser SCF tolerance than the default, which moved a test's energy by under 0.2 meV. Where the carrier leaves its orbital on the defect, the difference of the two curves is extended as a straight line. Levels have Kumagai and Oba's correction (Phys. Rev. B 89, 195205), and count from that method's own band edges. The ions beyond the cell are added, as a second vibration that a point charge displaces, to the relaxation energies, Huang–Rhys factors, light, barriers and cross-sections. Cross-sections follow Alkauskas, Yan and Van de Walle (Phys. Rev. B 90, 075202), on each method's anharmonic curves. All take HSE06's electron–phonon coupling with the bands within 26 meV of the edge, uncorrected for the cell's charge, and a point charge's Sommerfeld factor at HSE06's harmonic mean mass. That analysis is by our own code. There is no spin–orbit coupling, dispersion term, vibrational entropy or narrowing of the gap by vibrations.", "lab_check": {"result": "This kind missed most of the marks that were set before it was compared with measurements. Only its levels passed. The figures are HSE06's, mostly for Si, Ge and GaN, and no gate oxide or silicon nitride was checked.", "levels": "Passed in HSE06 and DD-r²SCAN, and missed in the other two. 55 of 57 were found, and missed by 0.13 eV on average (10% of the gap), and by up to 0.67. DD-r²SCAN's missed by 0.13, HISS's by 0.18 and r²SCAN's by 0.28. Differences within a host missed by 0.14 eV, which is 90% of their mean size, though those over 0.2 eV had the right sign in 93% of pairs. The only three in oxides (Ga₂O₃ and ZnO) were all about 0.4 eV too shallow (34 to 71% of their depth). HSE06's gaps of GaN and AlN are 8% too narrow, and the other hybrids' 5 to 16% too wide. Oxides' gaps may be further off.", "relaxation_energies": "Missed. 20 were too large by 0.17 eV on average (53% of the measured mean), as an offset and not a factor, and the other hybrids' were larger still. In GaN about 0.07 eV of that comes from how the measured ones are defined. Changes within a host were good to 28%, and those over 0.1 eV had the right sign in 96% of pairs. Ten phonon energies were 37% too low, largely as they leave out the ions beyond the cell.", "light": "Missed. All 16 energies were too low, by 0.45 eV on average (17%; DD-r²SCAN's missed by 12% and HISS's by 11%) and by up to 1.3 in ZnO, though changes over 0.2 eV within a host all had the right sign. Ten widths in GaN were within 11% on average, but their order was unreliable.", "cross_sections": "Missed badly. 30 of 44 got a value. The 16 that release under three times their relaxation energy were off by a median factor of 10, and by up to 10⁵. The other 14 were off by a median factor of about 6,000, and by up to 10¹⁰ or more, nearly all too low, as were all 7 at attractive centres.", "barriers": "Missed. The cross-sections' own had a value for only 11, which missed by 0.02 eV on average, or as much as their size. Of the 16 classical barriers on the curves, 8 were under 0.1 eV, and the rest were 0.12 to 2.3 eV. So a high barrier or a small cross-section here doesn't show that the real capture is slow."}, "known_error": "A random sample, of 69 levels of 25 defects, was repeated in HSE06 in a cell about twice as large, at one k-point. In gaps over 2 eV the levels moved by 0.3% of the gap on average, the relaxation energies by 1.5% of their mean and the barriers by 5% of theirs. In narrower gaps those were 1.3%, 7% and 27%, the last mostly in a few cases. Cross-sections typically moved under twofold, but at worst by over 10⁵ (in Ge). By the later, fuller set of those repeats, about one in nine distances between the minima, and one in seven Huang–Rhys factors, moved by 10% or more. Searching 26 crossings in all coordinates changed their barriers by about 20% of their mean, and lowered 5 by over 0.1 eV. In a small cell, VASP's HSE06 repeated 172 sums of the two relaxation energies to 0.3% of their mean in the wider gaps, and to 0.5% in the narrower. In one more it ended in another electronic state, and was 55% higher. A barrier that rests on an extended curve is rough. Searching 61 defects again, with three times the random moves, found a lower state at 7 of their 183 stable charges (4%).", "definitions": "Q is the mass-weighted distance along the straight line from the higher charge's minimum (x = 0) to the lower's (x = 1). A charge's relaxation energy is its energy at the other's structure above its own minimum. Its phonon energy is from the cell's curvature along Q about that minimum, and its Huang–Rhys factor counts the phonons in its relaxation. A barrier on the curves is the least classical energy at which the two states meet, with the carrier at its band's edge. Tunnelling or a crossing off the line can make a real activation energy far lower, and a repulsive centre's field adds to it. Marcus's is (released − λ)²/4λ, for the mean relaxation energy λ, where the two are within twofold. A capture is inverted if it releases more than the final charge's relaxation energy. Light's energies are vertical ones, between the level and that band's edge. They're given where they lie in the gap and both charges keep the carrier on the defect, and don't show that it glows. A width is at half height, for a Gaussian. It takes one vibration along the line for all those in the cell, and so is narrower than they would give wherever soft and stiff ones both take part. A cross-section is for direct capture by many phonons alone, into one final structure, and is the coefficient over √(3kT/m), with the density-of-states mass. It leaves out capture through excited or hydrogen-like states, other vibrations, Auger capture and light, so a real one can be far larger. The carrier is taken to be in its band, though many oxides trap holes by themselves. A host's atom between the sites, with an empty site beside it, has sometimes just swung aside by about 1 Å, with its bonds whole. A small v is a vacancy.", "notes_with_values_in_HSE06_unless_they_name_another_method": ["Some of these results are doubtful; see the notes after them."], "band_gap_eV": {"HSE06": 5.59, "DD-r²SCAN": 6.65, "HISS": 6.62, "r²SCAN": 4.91}, "level_above_valence_band_eV": {"HSE06": 1.11, "DD-r²SCAN": 1.49, "HISS": 1.55, "r²SCAN": 0.46}, "distance_between_the_minima_u½Å": {"HSE06": 1.86, "DD-r²SCAN": 1.94, "HISS": 2.07, "r²SCAN": 1.74}, "longest_move_of_an_atom_Å": {"HSE06": 0.24, "DD-r²SCAN": 0.26, "HISS": 0.28, "r²SCAN": 0.23}, "part_of_each_relaxation_energy_from_ions_beyond_the_cell_eV": 0.2, "states": [{"charge": 2, "net_spin_μB": 0, "structure_in_HSE06": "One Be lies 0.44 Å from a 4-fold site of Al, with 3 N at 1.68 Å and 1 C at 1.87 Å. One C lies 0.82 Å from a 4-fold site of N, with 1 N at 1.35 Å, 1 Be at 1.87 Å and 1 Al at 1.96 Å. Those two atoms are 1.87 Å apart. Of the host's other atoms, these have drawn apart: Al–N from 1.90 to 3.34 Å.", "relaxation_energy_eV": {"HSE06": 1.23, "DD-r²SCAN": 1.34, "HISS": 1.45, "r²SCAN": 1.03}, "phonon_energy_meV": {"HSE06": 52, "DD-r²SCAN": 53, "HISS": 51, "r²SCAN": 53}, "Huang_Rhys_factor": {"HSE06": 22.0, "DD-r²SCAN": 23.0, "HISS": 26.0, "r²SCAN": 17.0}}, {"charge": 1, "net_spin_μB": 1, "structure_in_HSE06": "One Be lies 0.37 Å from a 4-fold site of Al, with 3 N at 1.67 to 1.71 Å and 1 C at 1.85 Å. One C lies 0.58 Å from a 4-fold site of N, with 1 N at 1.53 Å, 1 Be at 1.85 Å and 3 Al at 1.94 to 2.23 Å. Those two atoms are 1.85 Å apart. Of the host's other atoms, these have drawn apart: Al–N from 1.90 to 3.39 Å.", "relaxation_energy_eV": {"HSE06": 1.33, "DD-r²SCAN": 1.43, "HISS": 1.5, "r²SCAN": 1.25}, "phonon_energy_meV": {"HSE06": 55, "DD-r²SCAN": 55, "HISS": 54, "r²SCAN": 56}, "Huang_Rhys_factor": {"HSE06": 22.0, "DD-r²SCAN": 24.0, "HISS": 26.0, "r²SCAN": 21.0}}], "electron_capture": {"reaction": "Be_Al–C_N(+2) + e⁻ → Be_Al–C_N(+1)", "centre": "attractive", "energy_released_eV": {"HSE06": 4.48, "DD-r²SCAN": 5.16, "HISS": 5.07, "r²SCAN": 4.45}, "barrier_rests_on_an_extended_curve_in": "HSE06, DD-r²SCAN, HISS and r²SCAN", "barrier_on_the_curves_eV": {"HSE06": "over 2.5", "DD-r²SCAN": "over 2.5", "HISS": "over 2.5", "r²SCAN": "over 2.5"}, "Marcus's_barrier_eV": {"HSE06": 2.0, "DD-r²SCAN": "over 2.5", "HISS": 2.2, "r²SCAN": 2.39}, "emitted_light_eV": {"HSE06": 3.15, "DD-r²SCAN": 3.73, "HISS": 3.58, "r²SCAN": 3.2}, "its_width_at_0_K_eV": {"HSE06": 0.66, "DD-r²SCAN": 0.68, "HISS": 0.67, "r²SCAN": 0.66}, "absorbed_light_that_frees_the_carrier_eV": {"DD-r²SCAN": 6.5, "HISS": 6.52}, "doubts_on_the_cross_section": "In HSE06 the capture releases over three times its relaxation energy, where one vibration gives far too little, and other routes usually take over. An attractive centre often captures much faster through its hydrogen-like states.", "direct_multiphonon_cross_section_at_300_K_cm²": {"HSE06": "under 1e-24", "DD-r²SCAN": "under 1e-24", "HISS": "under 1e-24", "r²SCAN": "under 1e-24"}, "in_HSE06": {"coupling_eV_per_u½Å": 0.027, "coupling_taken_at": "Be_Al–C_N(+1)", "Sommerfeld_factor_at_300_K": 22.0}}, "hole_capture": {"reaction": "Be_Al–C_N(+1) + h⁺ → Be_Al–C_N(+2)", "centre": "repulsive", "energy_released_eV": {"HSE06": 1.11, "DD-r²SCAN": 1.49, "HISS": 1.55, "r²SCAN": 0.46}, "barrier_on_the_curves_eV": {"HSE06": 0.0, "DD-r²SCAN": 0.01, "HISS": 0.0}, "Marcus's_barrier_eV": {"HSE06": 0.01, "DD-r²SCAN": 0.0, "HISS": 0.0, "r²SCAN": 0.1}, "emitted_light_eV": {"DD-r²SCAN": 0.15, "HISS": 0.1}, "absorbed_light_that_frees_the_carrier_eV": {"HSE06": 2.45, "DD-r²SCAN": 2.92, "HISS": 3.04, "r²SCAN": 1.71}, "doubts_on_the_cross_section": "The coupling along the line is very weak, as it is where symmetry forbids it, so other vibrations, or a band just past the edge, may carry the capture.", "direct_multiphonon_cross_section_at_300_K_cm²": {"HSE06": 3.3e-21, "DD-r²SCAN": 3.7e-21, "HISS": 4.2e-21, "r²SCAN": 1.1e-22}, "its_range_among_the_hybrids_in_decades": 0.1, "in_HSE06": {"coupling_eV_per_u½Å": 0.0006, "coupling_taken_at": "Be_Al–C_N(+2)", "Sommerfeld_factor_at_300_K": 0.0011, "coefficient_at_300_K_cm³_per_s": 3.1e-14, "cross_section_cm²": {"150 K": 4.6e-22, "450 K": 7.6e-21}, "its_activation_energy_near_300_K_eV": 0.06}}, "agreement_between_methods": {"the_level_lies": {"in the gap's lower half": "HSE06, DD-r²SCAN, HISS and r²SCAN"}, "the_lower_barrier_on_the_curves_is": {"the hole's": "HSE06, DD-r²SCAN, HISS and r²SCAN"}, "the_electron's_capture_is": {"inverted": "HSE06, DD-r²SCAN, HISS and r²SCAN"}, "the_hole's_capture_is": {"not inverted": "HSE06 and r²SCAN", "inverted": "DD-r²SCAN and HISS"}, "range_of_λ_among_the_hybrids_as_percent_of_its_mean": 14}, "atoms_in_HSE06": {"orbital_that_takes_the_carrier": "By Löwdin's projections at x = 0.5 and one k-point, which can make like atoms differ, it has 46% on C1 (mostly p), 16% on N1 (mostly p), 6% on Al3 (mostly p) and 5% on Al2 (mostly p), and 2% on the half of the atoms that is furthest from the defect.", "bonds_and_near_distances_that_change_most_Å_from_+2_to_+1": ["Al3–C1 2.606 → 2.229", "Al2–C1 2.477 → 2.214", "N1–C1 1.350 → 1.529", "N1–Al5 2.140 → 2.025", "Al4–N1 2.140 → 2.025", "Al3–N4 1.857 → 1.910"], "columns": "atom | place at x = 0, in Å from the defect's middle | move to x = 1, in Å | moments at x = 0 and 1, in μB | Bader charges likewise", "nearest_atoms": ["Be1 | -0.40 0.25 -0.81 | 0.05 -0.02 0.04 | 0.00 0.02 | 1.70 1.70", "C1 | 0.40 -0.25 0.81 | -0.14 0.12 0.15 | 0.00 0.46 | -0.73 -1.48", "N1 | 1.00 -0.56 -0.36 | 0.04 -0.01 0.08 | 0.00 0.13 | -1.81 -1.83", "N2 | -1.70 -0.76 -1.17 | 0.01 -0.01 0.01 | 0.00 0.01 | -2.49 -2.48", "N3 | -0.17 1.88 -1.16 | 0.02 0.00 0.00 | 0.00 0.01 | -2.49 -2.48", "Al1 | 1.71 -0.96 2.08 | -0.06 0.04 -0.02 | 0.00 0.03 | 2.45 2.46", "Al2 | -1.73 -0.85 1.92 | 0.11 0.01 -0.05 | 0.00 0.07 | 2.44 2.45", "Al3 | -0.11 2.04 1.95 | 0.05 -0.15 -0.09 | 0.00 0.07 | 2.43 2.44", "Al4 | 1.43 -2.66 -0.40 | -0.06 0.09 0.03 | 0.00 0.02 | 2.47 2.47", "Al5 | 3.02 0.13 -0.40 | -0.09 0.01 0.03 | 0.00 0.02 | 2.46 2.47", "N4 | -0.09 1.85 3.80 | 0.01 -0.01 -0.02 | 0.00 0.01 | -2.47 -2.47"]}, "curves_in_HSE06": {"columns": "x | Q in u½Å | the cell's energy in eV above its own minimum, of Be_Al–C_N(+2) | of Be_Al–C_N(+1). Brackets mark a point that the curve leaves out, as one charge's electrons are changing their state there or before it, and a dash one that wasn't obtained.", "points": ["-1.47 | -2.74 | 2.602 | (6.232)", "-1.09 | -2.03 | 1.407 | 4.673", "-0.72 | -1.35 | 0.608 | 3.233", "-0.36 | -0.67 | 0.147 | 2.049", "0.00 | 0.00 | 0.000 | 1.133", "0.25 | 0.47 | 0.068 | 0.650", "0.50 | 0.93 | 0.268 | 0.296", "0.75 | 1.40 | 0.591 | 0.076", "1.00 | 1.86 | 1.030 | 0.000", "1.34 | 2.50 | 1.781 | 0.153", "1.67 | 3.12 | (2.572) | 0.620", "1.99 | 3.71 | – | 1.422", "2.31 | 4.31 | – | 2.505"]}, "host_crystal": {"primitive_cell_Å": ["3.1071 0.0000 0.0000", "-1.5536 2.6908 0.0000", "0.0000 0.0000 4.9789"], "supercell_matrix": [[-4, 0, 0], [1, -2, 2], [2, 5, 0]], "nearest_image_Å": 12.4, "means_over_directions_in_r²SCAN": {"optical_permittivity": 4.24, "static_permittivity": 8.23, "mean_longitudinal_optical_phonon_meV": 113}, "masses_of_one_band_and_valley_in_HSE06": {"electron": {"density_of_states": 0.3, "harmonic_mean": 0.3}, "hole": {"density_of_states": 1.6, "harmonic_mean": 0.64}}}, "notes_on_the_results": {"notes_with_values_in_HSE06_unless_they_name_another_method": ["This Be_Al–C_N(+2) lies 0.11 eV above the lowest that was found at that charge, and so is metastable. The level between the two charges' lowest states is at 1.23 eV from the valence band's edge.", "Be_Al–C_N(+2) is never the lowest charge (a negative U), by at least 0.06 eV: +4 and 0 are equal at 1.06 eV from the valence band's edge.", "At its own structure Be_Al–C_N(+2) has a lower electronic state than the one whose values are given: by 0.04 eV in DD-r²SCAN (net spin 0 μB) and 0.04 eV in r²SCAN (net spin 0 μB).", "At the other charge's structure Be_Al–C_N(+2) has a lower electronic state than the one whose values are given: by 0.23 eV in HSE06 (net spin 2 μB), 0.38 eV in DD-r²SCAN (net spin 2 μB), 0.33 eV in HISS (net spin 2 μB) and 0.23 eV in r²SCAN (net spin 2 μB).", "Be_Al–C_N(+1) is never the lowest charge (a negative U), by at least 0.23 eV: +4 and 0 are equal at 1.06 eV from the valence band's edge.", "In r²SCAN the search's lowest Be_Al–C_N(+1) had a net spin of 3 μB, but that method's values here are at HSE06's spin."]}, "run_times": ["HSE06 relaxation and search for lower electronic states in our DFT code, 4 runs (160 atoms): 20 to 32 s each on one H100.", "HSE06 in our DFT code: both charges' relaxations, the points of both curves, and the searches for lower electronic states (160 atoms): 145 s on one H100.", "HSE06 relaxation of the perfect supercell, and band edges in the primitive cell, in our DFT code (160 atoms): 16 s on one H200.", "HSE06 electron–phonon couplings with the band edges in our DFT code (160 atoms): 81 s on one H100.", "DD-r²SCAN in our DFT code: both charges' relaxations, the points of both curves, and the searches for lower electronic states (160 atoms): 322 s on one H100.", "DD-r²SCAN relaxation of the perfect supercell, and band edges in the primitive cell, in our DFT code (160 atoms): 17 s on one H200.", "HISS in our DFT code: both charges' relaxations, the points of both curves, and the searches for lower electronic states (160 atoms): 258 s on one H100.", "HISS relaxation of the perfect supercell, and band edges in the primitive cell, in our DFT code (160 atoms): 34 s on one H200.", "r²SCAN in our DFT code: both charges' relaxations, the points of both curves, and the searches for lower electronic states (160 atoms): 1,349 s on 32 vCPUs (AMD EPYC 9755).", "r²SCAN relaxation of the perfect supercell, and band edges in the primitive cell, in our DFT code (160 atoms): 12 s on one H200."]}